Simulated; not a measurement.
{"formula": "Ti4FeGe3", "space_group": "I4/mcm", "property": "electric field gradients and quadrupole couplings", "method": {"name": "r²SCAN", "program": "dft", "known_error": "In our tests on 74 crystals, none a known magnet or with a U, 83 quadrupole couplings lay typically 10% from the measured ones, but small ones can be far off, and in four salts with nearly degenerate d orbitals Fe's Mössbauer splittings were mostly 1.6 to 3 times too large."}, "notes": ["The gradients are for atoms at rest. Vzz is the tensor's principal value of largest size. A coupling is the size of eQVzz/h, for the isotope's tabulated quadrupole moment Q (Stone, IAEA, INDC(NDS)-0833, 2021). A site's number counts its element's sites in the structure's order.", "The gradients are those of the magnetic state, whose order, uneven filling of the orbitals or slight distortion can give a site a gradient or an asymmetry that the structure's symmetry forbids. Where it makes a site's atoms differ, the largest is given. An NQR line leaves out the hyperfine field of that order, which would split it.", "The remaining notes are on the crystal's structure and ground state.", "r²SCAN puts the magnetic metals Cr, Fe and Co too low in energy beside many of their compounds, so one that has been made can seem unstable, most of all where that element is among its competing phases.", "r²SCAN can give a metal moments that are too large, or that the real one lacks, and can choose the wrong order."], "caution": "Some of these results are doubtful; see the notes after them.", "structure": {"cell": {"a": 9.868, "c": 4.984}, "sites": [["Ti", "16k", 0.0813, 0.221, 0], ["Fe", "4b", 0, 0.5, 0.25], ["Ge", "4a", 0, 0, 0.25], ["Ge", "8h", 0.1559, 0.6559, 0]], "relaxed_in": "r²SCAN", "starting_structure": "a calculated one from the Alexandria database"}, "values": {"sites": {"Ti": {"Vzz_1e21_V_per_m2": -1.47, "asymmetry": 0.3, "Vzz_axis": "at right angles to c (towards a neighbouring Ti)", "isotope": "49Ti", "quadrupole_coupling_size_MHz": 8.76, "highest_NQR_line_MHz": 1.86}, "Fe": {"Vzz_1e21_V_per_m2": -6.3, "asymmetry": 0.0}, "Ge1": {"Vzz_1e21_V_per_m2": 10.8, "asymmetry": 0.0, "isotope": "73Ge", "quadrupole_coupling_size_MHz": 51.2, "highest_NQR_line_MHz": 8.53}, "Ge2": {"Vzz_1e21_V_per_m2": 5.71, "asymmetry": 0.28, "isotope": "73Ge", "quadrupole_coupling_size_MHz": 27.0, "highest_NQR_line_MHz": 4.48}}}, "ground_state": {"method": "r²SCAN", "program": "dft", "energy_above_hull_meV_per_atom": 32, "magnetic_order": "antiferromagnetic"}, "notes_on_the_results": {"notes": ["At Fe, Ge1 and Ge2, a coarser mesh of k-points may change the gradient by up to a quarter, or by 0.04 × 10²¹ V/m² where it is small."]}, "run_times": {"this_property": ["r²SCAN single point with electric field gradients, 2 runs (32 atoms, spin-polarised): 63 s (108 k-points) and 66 s (216 k-points) on 16 vCPUs."]}}